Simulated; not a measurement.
{"formula": "YbAu3", "space_group": "Pmmn", "property": "relaxed structure and formation energy", "method": {"name": "r²SCAN", "program": "our DFT code", "known_error": "On alloys and other crystals with few anions or none in our tests, it missed measured formation enthalpies by 0.05 eV per atom and volumes by 1.5% on average."}, "notes": ["The values with spin–orbit coupling rest on a further run, with no atom moved and the spins started along c. All the others leave it out. In our tests on six compounds, our DFT code and VASP differed by 0.01 eV per atom on average in the coupling's effect on the formation energy.", "The hull is built from a list of measured and predicted phases of these elements, in the same method. Most of those were relaxed by a learned potential and then loosely by DFT, which in a few left the potential's cell as it was.", "In our tests the cohesive energies of 22 transition metals missed by 0.4 eV per atom on average, and a compound carries its elements' errors in proportion.", "A label such as Au1 counts that element's sites, in the structure's order.", "The formation energy is relative to fcc Yb and fcc Au.", "r²SCAN binds trivalent Yb too weakly, by about 0.6 eV for each Yb atom beyond its usual error, and divalent YbCl₂ by 0.4, in our tests against measurement. It also puts Yb's filled 4f levels too high, which narrows the gap of a compound of divalent Yb or closes it."], "caution": "Some of these results are doubtful; see the notes after them.", "structure": {"origin_choice": 2, "cell": {"a": 4.963, "b": 6.095, "c": 5.191}, "sites": [["Yb", "2a", 0.25, 0.25, 0.1598], ["Au", "2b", 0.25, 0.75, 0.177], ["Au", "4e", 0.25, -0.0041, 0.6659]], "relaxed_in": "r²SCAN", "before_relaxation": {"source": "a measured one from the Crystallography Open Database", "space_group": "Pmmn", "origin_choice": 2, "cell": {"a": 4.928, "b": 5.98, "c": 5.077}, "sites": [["Yb", "2a", 0.25, 0.25, 0.155], ["Au", "2b", 0.25, 0.75, 0.155], ["Au", "4e", 0.25, 0, 0.655]]}}, "values": {"formation_energy_eV_per_atom": -0.677, "energy_above_hull_meV_per_atom": 0, "cohesive_energy_eV_per_atom": 3.75, "band_gap_eV": 0.0, "states_at_fermi_level_per_eV_per_atom": null, "unenhanced_sommerfeld_coefficient_mJ_per_K2_per_mol_of_atoms": null, "density_g_per_cm3": 16.16, "volume_Å3_per_atom": 19.63, "magnetic_order": "antiferromagnetic", "kind_of_order_is_decided_in_this_method": false, "net_moment_μB_per_formula_unit": 0.0, "formation_energy_with_spin_orbit_eV_per_atom": -0.692, "band_gap_with_spin_orbit_eV": 0.0, "states_at_fermi_level_with_spin_orbit_per_eV_per_atom": null, "dimensions_of_bonding": 3, "is_polar": false, "nearest_neighbours_Å": {"Au–Au": 2.95, "Yb–Au": 2.99}, "neighbours": {"Yb": "12 Au (2 at 2.99, 6 at 3.04 and 4 at 3.05 Å) [anticuboctahedron]", "Au1": "8 Au (2 at 2.95, 4 at 3.04 and 2 at 3.05 Å) and 4 Yb (2 at 3.04 and 2 at 3.05 Å) [anticuboctahedron]", "Au2": "8 Au at 2.95 to 3.10 Å and 4 Yb (1 at 2.99, 2 at 3.04 and 1 at 3.05 Å) [anticuboctahedron]"}, "lowest_mixture_of_other_formulas": [{"formula": "Yb2Au7", "space_group": "Cmcm", "share_of_atoms": 0.75, "formation_energy_eV_per_atom": -0.607, "structure_is_by_analogy": true}, {"formula": "YbAu2", "space_group": "I4/mmm", "share_of_atoms": 0.25, "formation_energy_eV_per_atom": -0.824, "structure_is_from": "the Materials Project"}], "energy_above_that_mixture_meV_per_atom": -16}, "measured": ["Measured at an unlisted temperature: a = 4.928 Å, b = 5.980 Å and c = 5.077 Å (Iandelli and Palenzona, Journal of the Less Common Metals, 1969; COD 1510516). The relaxed volume is 5.0% larger. In the measured cell, the relaxed fractional coordinates put every atom within 0.12 Å of its measured place.", "The measured melting point is 1423 K, from the phase diagram (assessed by the Alloy Phase Diagram Program).", "Measured: volume 18.70 Å³/atom (diffraction)."], "notes_on_the_results": {"notes": ["DFT reaches this structure both by itself and after a learned potential has taken the relaxation's first steps. No distortion of lower symmetry was looked for, except any that an order of spins or orbitals brings, so the crystal may be unstable against one.", "Learned potentials relaxed some other structures of this formula and put them higher, and DFT didn't calculate them, so one may still be lower. The nearest are in space groups P6_3/mmc and Fm-3m, and are estimated to lie about 25 and 40 meV per atom higher.", "The relaxed crystal is itself among the listed phases, one from the Materials Project, and the Materials Project or the COD lists a sample in its space group.", "The magnetic order is undecided, since the lowest states are too close to rank with confidence. DFT often gives a metal weak moments that the real one lacks, so this one's may not be real.", "No value is given for the states at the Fermi level or the Sommerfeld coefficient, since the states vary too steeply with energy there for an average to describe them."]}, "run_times": {"relaxation_and_ground_state": ["The learned potential PET-MAD, first guess at the structure, which DFT may not use (8 atoms): 8 s on 4 vCPUs (AMD EPYC).", "Our DFT code, r²SCAN single point, 8 runs (8 atoms): from 22 s (200 k-points, light settings) to 12 min (200 k-points, spin-polarised, light settings) on 4 vCPUs (AMD EPYC), summing to 22 min.", "Our DFT code, r²SCAN single point, 13 runs (spin-polarised): from 36 s (8 atoms, 240 k-points, light settings) to 3.7 min (8 atoms, 560 k-points) on 16 vCPUs (AMD EPYC), summing to 22 min.", "Our DFT code, r²SCAN relaxation, 3 runs (8 atoms): from 54 s (576 k-points, 5 steps) to 3.9 min (240 k-points, spin-polarised, 10 steps) on 16 vCPUs (AMD EPYC), summing to 6.4 min.", "Our DFT code, r²SCAN relaxation (8 atoms, 96 k-points, 5 steps): 66 s on 4 vCPUs (AMD EPYC).", "Our DFT code, r²SCAN single point with band energies (16 atoms, 288 k-points, bands at 239 k-points, spin-polarised): 3.8 min on 16 vCPUs (AMD EPYC).", "Our DFT code, r²SCAN single point with density of states (16 atoms, 4×4×4 k-mesh, 8×8×8 k-mesh for the density of states, spin-polarised): 1.7 min on 16 vCPUs (AMD EPYC).", "Our DFT code, r²SCAN+SOC single point with density of states (16 atoms, 4×4×4 k-mesh, 8×8×8 k-mesh for the density of states): 24 min on 16 vCPUs (AMD EPYC).", "Together these used 17 vCPU-hours."]}}